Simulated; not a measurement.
{"material": "A monolayer of SiSe, of SnS's type", "series": ["A monolayer of SiSe: the biaxial strain changes", "A monolayer of SiSe: the strain along x (with y held) changes", "A monolayer of SiSe: the strain along y (with x held) changes", "Monolayers of SnS's type, with X and Se: the element X changes", "Monolayers of SnS's type, with Si and X: the element X changes", "Monolayers of SnS's type, with Si and Se above, X and Se below: the element X changes", "Monolayers of SnS's type, with Si and X above, Si and Se below: the element X changes", "Monolayers of SnS's type, with Si and Se above, Si and X below: the element X changes"], "method": "Plane-wave PAW DFT in VASP, with static nuclei and a dipole correction, for a free-standing layer. It's relaxed in r²SCAN+rVV10 at 500 eV and 10×10 k-points, and everything is relaxed again in each of r²SCAN, PBEsol and LDA. In PBEsol and LDA, in which some of its forms have small gaps, the energies of its path and forms are instead from single points on those structures, with 20×20 k-points. The polar form's lattice is relaxed. HSE06 gives single points on the r²SCAN+rVV10 structures, at 350 eV and 8×8 k-points. Levels are generalised Kohn–Sham ones, on the mesh and the lines of symmetry, or for HSE06 on its mesh and at the main method's edges and valleys. Spin–orbit coupling is left out unless it's named, and starts with spin were tried in r²SCAN+rVV10. The layer's type of structure is assumed, and it may never have been made in that form. The polar form is tested by shaking it and relaxing it again without symmetry, in one cell. A reversal is the same in every cell, on the polar form's lattice. Its path is a climbing-image elastic band without symmetry, by way of the lowest of several forms that lie midway between the polarities. Any other of those that lies under that band's top gets a band too, and the lowest top, to within 1%, is the barrier. It's tested for a lower way beside it, by its curvatures or, if it's a midway form, by a shake. HSE06's barrier is only the highest of its energies at the summits and wells of r²SCAN+rVV10's path, and not its own saddle's. Real layers switch by nuclei and moving walls, so the barrier gives no coercive field or Curie temperature. The FFT grids are set by hand, so that compared runs share them, and VASP warns wherever one is under its accurate size.", "definitions": "The layer has two puckered planes, in a rectangular cell of 4 atoms. Its polar shift is the metals' along x (armchair), against the chalcogens that they face across the layer. The polarisation is the dipole per area, from Berry phases on the straight way from no shift, and the effective charge is a metal's share of that dipole over the shift. The barrier is the top of the path over the polar form, with that form's lattice held. A free lattice could instead turn its polar axis by way of the form with the shift along the diagonal, which lies far lower.", "known_errors": ["Against measurements, r²SCAN+rVV10's mean absolute error, as a share of their mean, is 0.4% for lattice constants (16 values; 8% in changes between like cases, with 15 of 16 the right way; mark met); 21% for polar displacements in the types of NbOI₂ and CuInP₂S₆ (8 values, mostly too low; 33% in changes between like cases, with 5 of 5 the right way; mark missed); 5% for the metals' pairing in NbOI₂'s type (3 values, mostly too high; 16% in changes between like cases, with 3 of 3 the right way; mark met); and it's right on whether one cell is polar, antipolar or centred for 17 of 17 compounds (mark met). The marks are our own, and were set beforehand. Nearly all those measurements are of bulk crystals, and some at room temperature. They don't include the lattices of SnS, SnSe, GeS or GeSe, on which the methods differ far more.", "Polarisations and barriers weren't checked against measurements. In an early sample of these monolayers, r²SCAN+rVV10's barriers differ from the RPA's by 4.6% (4 cases, mostly above, and 8% at worst). A barrier depends steeply on the lattice. Repeats with other shakes and four times the search found no lower form, and moved the relaxed barriers by up to 0.2 meV a cell in SnS, GeSe and In₂Se₃, and 2.5 meV (0.9%) in CuInP₂S₆.", "In an early sample, Quantum ESPRESSO differs from VASP by 0.1% (2 cases, mostly below, and 0.8% at worst) in the polarisation, and 3.0% (2 cases, and 47% at worst) in the barrier. Each such percentage is the sum of the differences' sizes over the sum of the values'. A later case can differ by more than the sample's worst.", "Band edges and gaps weren't checked against measurements. These methods' gaps, HSE06's included, are usually under a free layer's quasiparticle gap."], "doubts": ["Some of these results are doubtful; see the notes after them."], "verdict": {"r²SCAN+rVV10": "The polar form is a local minimum.", "r²SCAN": "The polar form is a local minimum.", "PBEsol": "The polar form is a local minimum.", "LDA": "The polar form is a local minimum.", "methods_agree_on_whether_it_has_a_stable_polar_form": "yes", "lower_forms": "Another form, listed below or met on the path of reversal, lies under it by at least 729 meV a cell in r²SCAN+rVV10, 432 meV a cell in r²SCAN, 720 meV a cell in PBEsol and 674 meV a cell in LDA."}, "form_relaxed_from_a_polar_start": {"r²SCAN+rVV10": {"lattice_A": [4.818, 3.549], "thickness_A": 2.55, "polar_shift_A": 0.744}, "r²SCAN": {"lattice_A": [4.902, 3.55], "thickness_A": 2.55, "polar_shift_A": 0.79}, "PBEsol": {"lattice_A": [3.993, 3.815], "thickness_A": 2.54, "polar_shift_A": 0.286}, "LDA": {"lattice_A": [3.963, 3.794], "thickness_A": 2.53, "polar_shift_A": 0.279}, "r²SCAN+rVV10_bonds_A": ["Si: 2 Se at 2.44, 1 Se at 2.46, 2 Se at 3.62"], "polarisation_pC_per_m": {"r²SCAN+rVV10": 600.0, "r²SCAN": 602.0, "PBEsol": 372.0, "LDA": 372.0, "HSE06": 597.0}, "effective_charge_e": {"r²SCAN+rVV10": 4.3, "r²SCAN": 4.1, "PBEsol": 6.2, "LDA": 6.3, "HSE06": 4.3}, "gap_eV": {"r²SCAN+rVV10": 1.498, "r²SCAN": 1.559, "PBEsol": 0.345, "PBEsol with spin–orbit coupling": 0.333, "LDA": 0.326, "HSE06": 1.919}, "valence_and_conduction_edges_against_the_vacuum_above_eV": {"r²SCAN+rVV10": [-5.301, -3.803], "r²SCAN": [-5.309, -3.751], "PBEsol": [-3.895, -3.549], "PBEsol with spin–orbit coupling": [-3.892, -3.56], "LDA": [-4.017, -3.69], "HSE06": [-5.533, -3.614]}, "their_places": {"r²SCAN+rVV10": ["Γ", "0.78 of the way from Γ to Y"], "PBEsol with spin–orbit coupling": ["0.75 of the way from Γ to X", "0.80 of the way from Γ to Y"], "HSE06": ["Γ", "0.78 of the way from Γ to Y"]}}, "other_forms'_energies_on_that_lattice_meV_per_cell": {"with no polar shift": {"r²SCAN+rVV10": 1114.29, "r²SCAN": 1246.64, "PBEsol": 60.49, "LDA": 56.63, "HSE06": 1144.61}, "with the shift turned along y": {"r²SCAN+rVV10": 1098.78, "r²SCAN": 1217.06, "PBEsol": 47.21, "LDA": 43.83}, "with the cell's two metals shifted opposite ways": {"r²SCAN+rVV10": 326.13, "r²SCAN": 319.15, "PBEsol": "relaxes to no shift", "LDA": "relaxes to no shift"}, "relaxed from a start with the two planes slid opposite ways, and the metals close together between the chalcogens": {"r²SCAN+rVV10": -524.81, "r²SCAN": -431.59, "PBEsol": -720.36, "LDA": -673.81}}, "other_forms'_energies_on_their_own_lattices_meV_per_cell": {"with no polar shift": {"r²SCAN+rVV10": 269.16, "r²SCAN": 313.03, "PBEsol": 34.27, "LDA": 33.11}, "with the shift along the diagonal": {"r²SCAN+rVV10": 185.57, "r²SCAN": 220.55, "PBEsol": 14.26, "LDA": 13.56}}, "reversal_with_the_lattice_held": {"barrier_meV_per_cell": {"r²SCAN+rVV10": 732.4, "r²SCAN": 794.72, "PBEsol": 47.21, "LDA": 43.83, "HSE06": 773.84}, "methods_agree_that_the_top_is_above_the_polar_form": "yes", "route": {"r²SCAN+rVV10": "By the form with the cell's two metals shifted opposite ways, with a top on each side of that.", "r²SCAN": "By the form with the cell's two metals shifted opposite ways, with a top on each side of that.", "PBEsol": "By the form with the shift turned along y, which is its top to within 0.5 meV.", "LDA": "By the form with the shift turned along y, which is its top to within 0.5 meV."}, "r²SCAN+rVV10_path": {"note": "The second half is the first one's image.", "distance_over_all_atoms_A": [0.0, 0.4, 0.8, 1.26, 1.61, 2.0], "energy_meV_per_cell": [0.0, 352.4, 732.4, 453.9, 352.3, 326.1], "polar_shift_A": [0.74, 0.55, 0.29, 0.05, 0.0, 0.0], "bonds_at_the_top_A": ["Si: 1 Se at 2.40, 1 Se at 2.64, 1 Se at 2.78, 1 Se at 3.29, 1 Se at 3.40", "Si: 1 Se at 2.38, 1 Se at 2.48, 1 Se at 2.52, 1 Se at 3.53, 1 Se at 3.56"], "largest_force_left_at_the_top_eV_per_A": 0.019}}, "other_forms_in_larger_cells": {"search": "The learned potential PET-MAD relaxed 96 shaken starts in cells of 1×1, 2×1, 1×2, 3×1 and 2×2, on the polar form's lattice. r²SCAN+rVV10 then roughly relaxed its lowest other forms, which can lead back to one that is listed above.", "r²SCAN+rVV10": [{"cell": "2×2", "energy_over_the_polar_form_meV_per_cell": -729.0, "space_group_within_0.1_A": "P1", "size_of_its_step_V": 0.15, "thickness_A": 4.03}, {"cell": "2×2", "energy_over_the_polar_form_meV_per_cell": -526.0, "space_group_within_0.1_A": "P2_1/m", "size_of_its_step_V": 0.0, "thickness_A": 2.98}]}, "r²SCAN+rVV10_structure_relaxed_from_a_polar_start": {"cell_A": [[4.8183, 0.0, 0.0], [0.0, 3.5489, 0.0], [0.0, 0.0, 17.0]], "fractional_positions": {"Si": "0.1227 0.0000 0.5749; 0.6227 0.5000 0.4251", "Se": "0.4682 0.5000 0.5632; 0.9682 0.0000 0.4368"}}, "notes_on_the_results": {"doubts": ["In r²SCAN+rVV10, r²SCAN, PBEsol and LDA the Berry phase can't be followed from no shift, as when the gap closes on the way. A polarisation is then given only if its last points are smooth, on the smallest branch that points the way in which it grows.", "In r²SCAN+rVV10, r²SCAN, PBEsol and LDA the gap closes with no polar shift or at the top, so those energies depend more on the k-mesh.", "In r²SCAN+rVV10, r²SCAN, PBEsol and LDA the form with slid planes has little or no gap, so its energy depends more on the k-mesh."]}, "run_times": ["r²SCAN+rVV10 relaxation in VASP, 2 runs (4 atoms): 314 to 444 s each on 8 vCPUs (AMD EPYC).", "r²SCAN+rVV10 relaxation in VASP, 8 runs (4 atoms): 254 to 666 s each on 16 vCPUs (AMD EPYC, Intel Xeon).", "r²SCAN+rVV10 single point and bands in VASP (4 atoms): 64 s on 32 vCPUs (AMD EPYC).", "r²SCAN+rVV10 elastic band in VASP, 2 runs (4 atoms): 483 to 1,857 s each on 32 vCPUs (AMD EPYC, Intel Xeon).", "r²SCAN+rVV10 Berry phases in VASP (4 atoms): 327 s on 32 vCPUs (AMD EPYC).", "r²SCAN relaxation in VASP, 8 runs (4 atoms): 257 to 801 s each on 16 vCPUs (AMD EPYC, Intel Xeon).", "r²SCAN single point and bands in VASP (4 atoms): 68 s on 32 vCPUs (AMD EPYC).", "r²SCAN relaxation in VASP (4 atoms): 273 s on 8 vCPUs (AMD EPYC).", "r²SCAN elastic band in VASP (4 atoms): 2,105 s on 32 vCPUs (AMD EPYC).", "r²SCAN Berry phases in VASP (4 atoms): 266 s on 32 vCPUs (AMD EPYC).", "PBEsol relaxation in VASP, 7 runs (4 atoms): 81 to 468 s each on 8 vCPUs (AMD EPYC, Intel Xeon).", "PBEsol single point and bands in VASP (4 atoms): 57 s on 16 vCPUs (AMD EPYC).", "PBEsol single point and bands with spin–orbit coupling in VASP (4 atoms): 169 s on 32 vCPUs (AMD EPYC).", "PBEsol relaxation in VASP, 2 runs (4 atoms): 193 to 214 s each on 16 vCPUs (AMD EPYC).", "PBEsol elastic band in VASP (4 atoms): 164 s on 32 vCPUs (AMD EPYC).", "PBEsol Berry phases in VASP (4 atoms): 121 s on 16 vCPUs (AMD EPYC).", "PBEsol single points in VASP, 7 runs (4 atoms): 30 to 51 s each on 16 vCPUs (Intel Xeon).", "PBEsol single points in VASP, 5 runs (4 atoms): 31 to 65 s each on 32 vCPUs (AMD EPYC, Intel Xeon).", "LDA relaxation in VASP, 7 runs (4 atoms): 57 to 297 s each on 8 vCPUs (AMD EPYC, Intel Xeon).", "LDA single point and bands in VASP (4 atoms): 64 s on 16 vCPUs (Intel Xeon).", "LDA relaxation in VASP, 2 runs (4 atoms): 118 to 205 s each on 16 vCPUs (AMD EPYC).", "LDA elastic band in VASP (4 atoms): 160 s on 32 vCPUs (AMD EPYC).", "LDA Berry phases in VASP (4 atoms): 162 s on 16 vCPUs (AMD EPYC).", "LDA single points in VASP, 7 runs (4 atoms): 35 to 165 s each on 16 vCPUs (AMD EPYC, Intel Xeon).", "LDA single points in VASP, 5 runs (4 atoms): 33 to 48 s each on 32 vCPUs (AMD EPYC, Intel Xeon).", "HSE06 single point in VASP, 4 runs (4 atoms): 334 to 2,763 s each on 32 vCPUs (AMD EPYC, Intel Xeon).", "r²SCAN+rVV10 single points with spin in VASP, 2 runs (4 atoms): 296 to 670 s each on 16 vCPUs (AMD EPYC).", "HSE06 Berry phases in VASP (4 atoms): 424 s on 16 vCPUs (AMD EPYC).", "a search for other forms with the learned potential PET-MAD (16 atoms): 114 s on 16 vCPUs (AMD EPYC).", "r²SCAN+rVV10 relaxation in VASP, 2 runs (16 atoms): 234 to 263 s each on 32 vCPUs (AMD EPYC).", "r²SCAN+rVV10 single points in VASP (16 atoms): 111 s on 16 vCPUs (AMD EPYC)."]}